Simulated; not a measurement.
{"formula": "YBi15O24", "space_group": "Pm", "property": "surface energy and band edges", "of": {"face": "(0 1 0)", "terminations": ["2 O (out of 3 O), with O at 0.17 Å beneath it as cut", "O (out of 3 O), with Bi4O4 at 1.54 Å beneath it as cut"]}, "method": {"name": "r²SCAN on a slab", "program": "dft"}, "notes": ["The cut shares one plane's atoms unevenly between the two sides, and a face that ends in a whole plane can have very different values.", "The cut breaks 7.9 Bi–O (2.09 to 2.57 Å) bonds per nm², besides 7.9 Bi–O (2.70 to 2.82 Å) contacts, for the two new faces together.", "The slab's two sides differ, so its energy and stress are their means, and any pair of numbers is in the order of the terminations.", "The slab is bare and stoichiometric. A learned potential (PET-OMat) chose its cut.", "The values leave out spin–orbit coupling.", "The remaining notes are on the crystal's structure and ground state.", "The gap in r²SCAN is typically 20 to 30% too narrow, by our tests.", "With spin–orbit coupling a gap in r²SCAN is usually too narrow, so it needn't be nearer the real one than the gap without."], "caution": "Some of these results are doubtful; see the notes after them.", "values": {"mean_surface_energy_J_per_m2": null, "ionisation_energy_eV": null, "electron_affinity_eV": null}, "structure": {"cell": {"a": 7.856, "b": 7.679, "c": 11.31, "beta": 91.13}, "sites": [["Y", "1a", -0.0014, 0, -0.0043], ["Bi", "1a", 0.0303, 0, 0.5055], ["Bi", "1a", 0.5288, 0, 0.0175], ["Bi", "1a", 0.5477, 0, 0.5073], ["Bi", "1b", 0.0481, 0.5, 0.5064], ["Bi", "1b", 0.0587, 0.5, 0.0184], ["Bi", "1b", 0.5334, 0.5, 0.5184], ["Bi", "1b", 0.5373, 0.5, 0.0153], ["Bi", "2c", 0.2705, 0.2498, 0.26], ["Bi", "2c", 0.2916, 0.252, 0.7618], ["Bi", "2c", 0.7745, 0.2451, 0.2566], ["Bi", "2c", 0.7902, 0.2476, 0.7599], ["O", "1a", 0.7703, 0, 0.0922], ["O", "1a", 0.7851, 0, 0.3375], ["O", "1a", 0.7918, 0, 0.588], ["O", "1a", 0.7922, 0, 0.8369], ["O", "1b", 0.2723, 0.5, 0.1852], ["O", "1b", 0.2927, 0.5, 0.4349], ["O", "1b", 0.2898, 0.5, 0.6863], ["O", "1b", 0.2943, 0.5, 0.9343], ["O", "2c", 0, 0.2768, 0.8866], ["O", "2c", 0.0953, 0.2031, 0.6308], ["O", "2c", 0.1033, 0.2015, 0.117], ["O", "2c", 0.4882, 0.2039, 0.1438], ["O", "2c", 0.4937, 0.1999, 0.6388], ["O", "2c", 0.602, 0.2973, 0.3948], ["O", "2c", 0.5997, 0.2996, 0.8903], ["O", "2c", 0.9969, 0.3002, 0.3742]], "relaxed_in": "r²SCAN", "starting_structure": "a calculated one from the Materials Project", "slab": {"atoms": 120, "thickness_A": 23.0, "surface_cell": {"a": 7.86, "b": 11.31, "gamma": 91.1}}}, "ground_state": {"method": "r²SCAN", "program": "dft", "energy_above_hull_meV_per_atom": 34, "magnetic_order": "none"}, "notes_on_the_results": {"notes": ["As cut, the slab has an electric field inside, from a polar cut or from charge that passes between its sides, and it wasn't relaxed. Another termination of this face needn't have one. Such a field tilts a slab's levels, and makes its energy depend on its thickness. So its figures are unreliable, and none is given as a value.", "The remaining notes are on the crystal's structure and ground state.", "The ground state's band edges weren't searched for again with spin–orbit coupling, so its gap with that may be too wide."], "on_the_method": {"known_error": "None applies, since it gives no value."}}, "run_times": {"this_property": ["The learned potential PET-OMat, first guess at the structure, which DFT may not use (40 atoms): 12 s on 4 vCPUs (AMD EPYC).", "The learned potential PET-OMat, screening and relaxations of candidate slabs, 5 runs (at most 128 atoms): from 3.6 min (1 face) to 23 min (14 faces) on 16 vCPUs (AMD EPYC), summing to 42 min.", "r²SCAN single point, 7 runs: from 47 s (80 atoms, 2 k-points, cell with vacuum) to 8.9 min (120 atoms, 6 k-points, cell with vacuum) on 4 vCPUs, summing to 27 min.", "r²SCAN single point, 4 runs: from 9 s (200 atoms, 6 k-points, cell with vacuum) to 29 s (200 atoms, 20 k-points, cell with vacuum) on one H100 GPU, summing to 65 s.", "r²SCAN single point, 10 runs: from 55 s (120 atoms, 2 k-points, cell with vacuum) to 13 min (120 atoms, 28 k-points, cell with vacuum) on 16 vCPUs, summing to 39 min.", "r²SCAN single point, 4 runs: from 42 s (40 atoms, 28 k-points) to 4.2 min (120 atoms, 4 k-points, cell with vacuum) on 4 vCPUs, summing to 8.2 min.", "r²SCAN relaxation in a fixed cell, 3 runs (cell with vacuum): from 1.7 min (80 atoms, 6 k-points, 12 steps) to 23 min (200 atoms, 4 k-points, 26 steps) on 16 vCPUs (AMD EPYC), summing to 28 min.", "r²SCAN single point with band energies (120 atoms, 6 k-points, bands at 17 k-points, cell with vacuum): 2.5 min on 16 vCPUs (AMD EPYC).", "r²SCAN single point with band energies, 2 runs (40 atoms, bands at 1 k-point): 23 s (12 k-points) and 77 s (18 k-points) on 4 vCPUs (Intel Xeon).", "r²SCAN single point with band energies (200 atoms, 4 k-points, bands at 14 k-points, cell with vacuum): 17 s on one H100 GPU.", "HSE06 single point with band energies (40 atoms, 18 k-points, bands at 1 k-point): 55 s on 32 vCPUs (Intel Xeon).", "HSE06 single point, 2 runs (2 k-points, cell with vacuum): 1.7 min (80 atoms) and 6.8 min (120 atoms) on 16 vCPUs.", "r²SCAN relaxation in a fixed cell (120 atoms, 4 k-points, cell with vacuum, 16 steps): 4.0 min on 16 vCPUs (AMD EPYC).", "Together these used 36 vCPU-hours and 82 s of an H100.", "These runs were for 7 cuts of its faces together."]}}